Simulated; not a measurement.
{"formula": "Sr7CaMn4Fe4O24", "space_group": "R3m", "property": "relaxed structure and formation energy", "method": {"name": "r²SCAN+U (U = 1.7 eV on Mn and 2.5 eV on Fe)", "program": "dft", "known_error": "On oxides and halides with a U in our tests, it missed measured formation enthalpies by 0.03 eV per atom and volumes by 1% on average. Its competing phases and elements may have used any of our builds. Put on one zero, their energies agreed within 0.13 meV per atom in nine of ten, but about one magnetic run in fifty ended in another state."}, "notes": ["A learned potential took the relaxation's first steps, and DFT finished it. No distortion of lower symmetry was looked for, except any that an order of spins or orbitals brings, so the crystal may be unstable against one.", "The hull is built from a list of measured and predicted phases of these elements, in the same method. Most of those were relaxed by a learned potential and then loosely by DFT, which in a few left the potential's cell as it was.", "The energies of the metals with a U, and of O₂, F₂ and Cl₂, each have a shift that is fitted to measured formation enthalpies.", "The states at the Fermi level are averaged over about 0.1 eV.", "A label such as Sr1 counts that element's sites, in the structure's order.", "The formation energy is relative to fcc Sr (ferromagnetic in r²SCAN, unlike the real metal; the moments lower that metal by about 8 meV per Sr atom), fcc Ca, Mn's fitted energy, Fe's fitted energy and O₂'s fitted energy.", "r²SCAN+U can choose the wrong magnetic order, or give one to a crystal that really has none."], "caution": "Some of these results are doubtful; see the notes after them.", "values": {"formation_energy_eV_per_atom": -2.367, "energy_above_hull_meV_per_atom": 27, "band_gap_eV": 0.0, "states_at_fermi_level_per_eV_per_atom": 0.19, "unenhanced_sommerfeld_coefficient_mJ_per_K2_per_mol_of_atoms": 0.46, "density_g_per_cm3": 5.49, "volume_Å3_per_atom": 11.2, "magnetic_order": "ferrimagnetic", "kind_of_order_is_decided_in_this_method": true, "net_moment_μB_per_formula_unit": 22.47, "dimensions_of_bonding": 3, "is_polar": true, "nearest_neighbours_Å": {"Fe–O": 1.88, "Mn–O": 1.9, "Ca–O": 2.63, "Sr–O": 2.69}, "neighbours": {"Sr1, Sr2 and Sr3": "12 O at 2.69 to 2.74 Å [SrO₁₂ cuboctahedron]", "Ca": "12 O (3 at 2.63, 6 at 2.68 and 3 at 2.72 Å) [CaO₁₂ cuboctahedron]", "Mn1 and Mn2": "6 O at 1.90 to 1.93 Å [MnO₆ octahedron]", "Fe1": "6 O (3 at 1.88 and 3 at 1.90 Å) [FeO₆ octahedron]", "Fe2": "6 O (2 at 1.92, 3 at 1.93 and 1 at 1.94 Å) [FeO₆ octahedron]", "O1": "2 Fe at 1.88 and 1.93 Å (179° apart), 3 Sr (2 at 2.71 and 1 at 2.74 Å) and 1 Ca at 2.72 Å", "O2": "2 Mn at 1.90 and 1.93 Å (180° apart) and 4 Sr (1 at 2.69, 2 at 2.70 and 1 at 2.71 Å)", "O3": "2 Mn at 1.91 Å (178° apart), 1 Ca at 2.63 Å and 3 Sr (2 at 2.70 and 1 at 2.74 Å)", "O4": "2 Fe at 1.90 and 1.94 Å (180° apart) and 4 Sr (1 at 2.70, 2 at 2.71 and 1 at 2.72 Å)", "O5": "1 Mn at 1.90 Å, 1 Fe at 1.93 Å (Mn–O–Fe 180°) and 4 Sr (1 at 2.70 and 3 at 2.71 Å)", "O6": "1 Mn at 1.90 Å, 1 Fe at 1.92 Å (Mn–O–Fe 179°), 1 Ca at 2.68 Å and 3 Sr (1 at 2.70, 1 at 2.71 and 1 at 2.73 Å)"}, "shortest_distances_of_other_pairs_Å": {"Ca–Mn": 3.27, "Sr–Mn": 3.3, "Sr–Fe": 3.31, "Ca–Fe": 3.32, "Sr–Ca": 3.8, "Fe–Fe": 3.81, "Mn–Fe": 3.81, "Sr–Sr": 3.82, "Mn–Mn": 3.82}, "lowest_mixture_of_other_formulas": [{"formula": "SrFeO3", "space_group": "Pm-3m", "share_of_atoms": 0.5, "formation_energy_eV_per_atom": -2.236, "structure_is_from": "the Materials Project"}, {"formula": "SrMnO3", "space_group": "C222_1", "share_of_atoms": 0.375, "formation_energy_eV_per_atom": -2.551, "structure_is_from": "the Materials Project"}, {"formula": "Ca2Mn3O8", "space_group": "C2/m", "share_of_atoms": 0.081, "formation_energy_eV_per_atom": -2.432, "structure_is_from": "the Materials Project"}, {"formula": "Ca2MnO4", "space_group": "I4_1/acd", "share_of_atoms": 0.044, "formation_energy_eV_per_atom": -2.784, "structure_is_from": "the Materials Project"}], "energy_above_that_mixture_meV_per_atom": 27}, "structure": {"cell": {"a": 10.822, "c": 13.254}, "sites": [["Sr", "3a", 0, 0, 0], ["Sr", "9b", 0.1663, 0.8337, 0.3326], ["Sr", "9b", 0.1671, 0.8329, 0.8331], ["Ca", "3a", 0, 0, 0.4961], ["Mn", "3a", 0, 0, 0.2497], ["Mn", "9b", 0.1672, 0.8328, 0.0829], ["Fe", "3a", 0, 0, 0.7485], ["Fe", "9b", 0.1661, 0.8339, 0.5825], ["O", "9b", 0.0817, 0.9183, 0.6657], ["O", "9b", 0.0831, 0.9169, 0.1674], ["O", "9b", 0.2514, 0.7486, 0.0018], ["O", "9b", 0.2507, 0.7493, 0.4982], ["O", "18c", 0.0012, 0.2513, 0.0001], ["O", "18c", 0.0864, 0.4185, 0.1658]], "relaxed_in": "r²SCAN+U (U = 1.7 eV on Mn and 2.5 eV on Fe)", "before_relaxation": {"source": "a calculated one from the Materials Project", "space_group": "R3m", "cell": {"a": 11.034, "c": 13.515}, "sites": [["Sr", "3a", 0, 0, 0], ["Sr", "9b", 0.1662, 0.8338, 0.3324], ["Sr", "9b", 0.1671, 0.8329, 0.8328], ["Ca", "3a", 0, 0, 0.4983], ["Mn", "3a", 0, 0, 0.2497], ["Mn", "9b", 0.1671, 0.8329, 0.0827], ["Fe", "3a", 0, 0, 0.7486], ["Fe", "9b", 0.1663, 0.8337, 0.5824], ["O", "9b", 0.0816, 0.9184, 0.6653], ["O", "9b", 0.0831, 0.9169, 0.1665], ["O", "9b", 0.2513, 0.7487, 0.0008], ["O", "9b", 0.2508, 0.7492, 0.4979], ["O", "18c", 0.0025, 0.2517, 0.0005], ["O", "18c", 0.087, 0.4179, 0.1647]]}}, "notes_on_the_results": {"notes": ["Through its 12 O, Sr1 shares faces with 6 Sr, 4 Mn and 4 Fe, and corners with 12 Sr. Through its 12 O, Sr2 shares faces with 4 Sr, 2 Ca, 4 Mn and 4 Fe, and corners with 12 Sr. Through its 12 O, Sr3 shares faces with 6 Sr, 4 Mn and 4 Fe, and corners with 8 Sr and 4 Ca. Through its 12 O, Ca shares faces with 6 Sr, 4 Mn and 4 Fe, and corners with 12 Sr. Through its 6 O, Mn1 shares faces with 7 Sr and 1 Ca, and corners with 6 Mn (Mn–O–Mn 178 to 180°). Through its 6 O, Mn2 shares faces with 7 Sr and 1 Ca, and corners with 2 Mn (Mn–O–Mn 178 to 180°) and 4 Fe. Through its 6 O, Fe1 shares faces with 7 Sr and 1 Ca, and corners with 6 Fe (Fe–O–Fe 179 to 180°). Through its 6 O, Fe2 shares faces with 7 Sr and 1 Ca, and corners with 4 Mn and 2 Fe (Fe–O–Fe 179 to 180°).", "No other structure of this formula was found to lie lower.", "Occupations of the d shells' natural orbitals, out of 1 for each spin, with U = 2.5 eV on Fe and 1.7 eV on Mn: Mn1, majority 0.99 × 3, 0.45 × 2 and minority 0.31 × 2, 0.17 × 3; Mn2, majority 0.99 × 3, 0.55, 0.49 and minority 0.27 × 2, 0.15, 0.14 × 2; Fe1, majority 1.00 × 3, 0.82 × 2 and minority 0.31 × 2, 0.19 × 3; Fe2, majority 1.00 × 3, 0.89 × 2 and minority 0.29, 0.27, 0.17, 0.16 × 2.", "The electrons with a U may settle in several states, and this is the lowest that a search found in this cell.", "The crystal comes out as a metal with its U, which suits insulators: a U favours moments, and an order of charges or orbitals that would open a gap can be missed."]}, "run_times": {"relaxation_and_ground_state": ["The learned potential PET-OMat, first guess at the structure, which DFT may not use (40 atoms): 16 s on 4 vCPUs (AMD EPYC).", "r²SCAN+U single point, 69 runs (spin-polarised): from 17 s (40 atoms, 3×3×3 k-mesh, light settings) to 83 s (40 atoms, 256 k-points) on 16 vCPUs, summing to 49 min.", "r²SCAN+U single point (40 atoms, 3×3×3 k-mesh, spin-polarised): 52 s on 4 vCPUs (AMD EPYC).", "r²SCAN+U search for the lowest filling of the orbitals, 2 runs (40 atoms, 2×2×2 k-mesh, spin-polarised, light settings): 31 s to 15 min each on 4 vCPUs (AMD EPYC).", "r²SCAN+U relaxation (40 atoms, 108 k-points, spin-polarised, 5 steps): 73 s on 16 vCPUs (AMD EPYC).", "r²SCAN+U single point (40 atoms, 54 k-points, light settings): 2.4 min on 4 vCPUs (AMD EPYC).", "r²SCAN+U single point with band energies, 2 runs (40 atoms, 256 k-points, spin-polarised): 81 s (bands at 3 k-points) and 2.8 min (bands at 69 k-points) on 16 vCPUs (AMD EPYC).", "Together these used 16 vCPU-hours."]}}